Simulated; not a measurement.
{"what": "The passage of one Ca atom through monolayer 1H-TaS₂ with one Ta vacancy.", "series": ["Metals through monolayer 1H-TaS₂ with one Ta vacancy (the metal changes)", "Ca through openings in monolayer 1H-TaS₂ (the opening changes)", "Ca through sheets with one metal vacancy (the sheet changes)"], "method": "Plane-wave PAW DFT in our DFT code, with a smooth cutoff about 330 eV, Gaussian smearing of 0.1 eV, a dipole correction and a search for lower electronic states at each minimum and top. Structures, and every value that names no other method, are from rev-vdW-DF2 on a shifted 2×2 k-mesh, at its own lattice constant. The values of r²SCAN+rVV10, RPBE are single points at those structures, and not their own minima or saddles. RPBE has no dispersion. In our tests r²SCAN+rVV10 made cells of this sheet magnetic with no guest, which is probably false and makes that method's values noisy. Each value under energies includes the change that rev-vdW-DF2 gave on a shifted 4×4 k-mesh. The periodic cell is neutral, with one guest, and the sheet free-standing, with no substrate, metal film or field. Energies are static, with no zero-point or thermal terms, and with collinear spin and no spin–orbit coupling.", "search": "The learned potential PET-MAD-S 1.6 proposed the structures: it dropped the atom on up to ten spots of each face (or of one, where they're alike) and put it at 16 random places in the sheet, all within 2.5 Å of the defect's middle, and relaxed 6 ways through, of which 2 had their minima relaxed in DFT. The minima and tops given here were then relaxed in rev-vdW-DF2, with every atom free and the cell fixed, the tops by a climbing elastic band. The atom was also dropped into the widest channel in rev-vdW-DF2 itself. The path is the lowest over all those hops, which may be joined through copies by symmetry. Hops that looked far lower than the highest weren't climbed. No path was tried on which the atom stays behind in place of one of the sheet's, so a lower route may exist.", "lab_check": "The barriers are unchecked, as we found no measured one for a metal's passage through a known opening. Against related measurements, mostly on supported sheets or bulk crystals, r²SCAN+rVV10 missed two of our marks. Taking a top under the free atom's energy plus 0.3 eV as passable, it gave 4 of 5 reported outcomes (3 of them inferred with DFT's help), but not the only one that was blocked, Au at bilayer silica. For K on graphene it gave a binding 46% (0.46 eV) stronger, and a height just over 7% lower, than those on graphite, against marks of 25% and 7%. It met our marks on 6 bond lengths in graphene's holes (1.2% off on average; 4 are EXAFS fits of N-doped carbon powders) and on adatoms' sites and magnetism (5 of 6 right, but not Co's site).", "known_errors": "The search can miss a lower path or minimum. A second one, with other random starts and twice the effort, moved 5 of 58 random cases' barriers by over 0.1 eV: one down by 0.4 eV (53%), and four up by 8 to 14%. Another learned potential led DFT to a barrier over 0.1 eV lower in 2 of 27 (by 4 to 5%), and to such a deeper minimum in 1 of 28 (by 7% of its binding). Cells about twice as large moved 10 barriers by 0.05 eV on average (1.5% of their mean, but 45% of the smallest), and their binding energies by up to 7%, though the cases that depend most on the k-mesh weren't among them. In 4 cases VASP, on the same structures, differed by up to 0.02 eV in the barrier (at most 8%) and up to 0.13 eV in the binding energy (29% of that one).", "definitions": "A minimum counts if the guest has pulled none of the sheet's atoms from its place and lies within 3.3 Å of the defect's axis, or else only where no other was found. A landing is the lowest such one that an atom dropped from that side relaxed into, which can lie within the sheet, or at which the proposed paths stopped at over 2.1 Å from the middle on that side, if the way from there has the same top. A barrier is the path's top over that landing, so it leaves out the energy to get away again afterwards. The binding energy is the free atom's and the empty sheet's, less that of the deepest minimum that counts, which needn't lie on the path. A height is over the sheet's middle plane, as that lies about the atom. The solid metal is fcc Ca.", "empty_sheet": {"cell": "S32Ta15", "unstrained_lattice_constant_A": 3.325, "faces_are_alike": true, "widest_straight_channel_radius_to_the_nuclei_A": 1.86, "cell_moment_muB": {"rev-vdW-DF2": 0.0, "r²SCAN+rVV10": 0.96, "RPBE": 0.0}, "work_function_of_the_upper_face_eV": 5.86, "about": "This is the lowest form that was found from starts near the plain cut. One whose atoms have hopped to other sites could be lower.", "largest_move_as_the_opening_relaxed_A": 0.86}, "free_atom_moment_muB": {"rev-vdW-DF2": 0.0, "r²SCAN+rVV10": 0.0, "RPBE": 0.0}, "outcome": "A trap lies on the path, out of which the atom has to climb about 1.1 eV in rev-vdW-DF2, more than the barrier from above. In rev-vdW-DF2 the opening holds the atom 1.1 eV more tightly than the perfect sheet does, so getting away costs more than passing.", "energies": {"barrier_from_above_eV": {"rev-vdW-DF2": 0.45, "r²SCAN+rVV10": 0.48, "RPBE": 0.47}, "binding_energy_eV": {"rev-vdW-DF2": 5.88, "r²SCAN+rVV10": 6.54, "RPBE": 5.25}, "top_over_the_free_atom_eV": {"rev-vdW-DF2": -4.81, "r²SCAN+rVV10": -5.4, "RPBE": -4.37}, "top_over_the_deepest_minimum_eV": {"rev-vdW-DF2": 1.07, "r²SCAN+rVV10": 1.14, "RPBE": 0.88}, "deepest_minimum_over_the_solid_metal_eV": {"rev-vdW-DF2": -4.01}, "top_over_the_solid_metal_eV": {"rev-vdW-DF2": -2.94}, "deepest_minimum_over_an_adatom_on_the_perfect_sheet_eV": {"rev-vdW-DF2": -1.07, "r²SCAN+rVV10": -1.55, "RPBE": -1.08}, "top_over_an_adatom_on_the_perfect_sheet_eV": {"rev-vdW-DF2": -0.01, "r²SCAN+rVV10": -0.41, "RPBE": -0.19}}, "agreement": {"barrier_from_above": "The 3 functionals span 0.03 eV (7% of rev-vdW-DF2's value), and agree on the sign.", "binding_energy": "The 3 functionals span 1.29 eV (22% of rev-vdW-DF2's value), and agree on the sign.", "top_over_the_free_atom": "The 3 functionals span 1.03 eV (21% of rev-vdW-DF2's value), and agree on the sign."}, "landing_from_above": {"height_A": 3.18, "nearest_neighbours_A": {"S": [2.54, 2.54, 2.59]}, "guest_hirshfeld_moment_muB": 0.0, "guest_bader_charge_e": 1.44, "sheet_bonds_opened": ["S–S from 2.13 to 3.35 Å"], "largest_move_of_a_sheet_atom_A": 1.25, "cell_moment_muB": {"rev-vdW-DF2": 0.0, "r²SCAN+rVV10": 0.67, "RPBE": 0.0}, "work_function_of_the_upper_face_eV": 4.58}, "deepest_minimum": {"height_A": -0.02, "nearest_neighbours_A": {"S": [2.69, 2.69, 2.69, 2.7, 2.7, 2.7], "Ta": [3.35, 3.35, 3.35, 3.36, 3.37, 3.37]}, "guest_hirshfeld_moment_muB": 0.0, "guest_bader_charge_e": 1.34, "sheet_bonds_opened": ["S–S from 2.12 to 3.31 Å", "S–S from 2.13 to 3.30 Å"], "largest_move_of_a_sheet_atom_A": 1.04, "cell_moment_muB": {"rev-vdW-DF2": 0.0, "r²SCAN+rVV10": 1.2, "RPBE": 0.0}, "work_function_of_the_upper_face_eV": 6.13}, "top_of_the_path": {"height_A": 3.14, "nearest_neighbours_A": {"S": [2.53, 2.54, 2.61]}, "guest_hirshfeld_moment_muB": 0.01, "guest_bader_charge_e": 1.44, "sheet_bonds_opened": ["S–S from 2.13 to 3.36 Å"], "largest_move_of_a_sheet_atom_A": 1.33, "cell_moment_muB": {"rev-vdW-DF2": 0.45, "r²SCAN+rVV10": 2.53, "RPBE": 0.47}, "work_function_of_the_upper_face_eV": 4.64, "energy_of_bending_the_sheet_alone_eV": 0.77}, "path": {"about": "From above to below, in rev-vdW-DF2, without the finer mesh. Energies count from the landing from above, and the images' include the smearing's entropy.", "steps": [{"minimum_eV": 0.0, "height_A": 3.18, "nearest_neighbours_A": {"S": [2.54, 2.54, 2.59]}}, {"hop": "climbed", "top_eV": 0.43, "images_height_A": [3.18, 3.14, 3.06, 2.93, 2.92, 2.17, 1.15, 0.48, -0.02], "images_eV": [0.0, 0.45, 0.15, 0.11, -0.21, 0.07, -0.17, -0.62, -0.64], "images_cell_moment_muB": [0, 0, 0, 0, 0, 0, 0, 0, 0], "its_dips_relaxed": [{"minimum_eV": -0.24, "height_A": 2.92, "nearest_neighbours_A": {"S": [2.58, 2.58, 2.58]}}]}, {"minimum_eV": -0.65, "height_A": -0.02, "nearest_neighbours_A": {"S": [2.69, 2.69, 2.69, 2.7, 2.7, 2.7], "Ta": [3.35, 3.35, 3.35, 3.36, 3.37, 3.37]}}, {"hop": "a copy of another by symmetry", "top_eV": 0.43, "images_height_A": [0.02, -0.48, -1.15, -2.17, -2.92, -2.93, -3.06, -3.14, -3.18], "images_eV": [-0.64, -0.62, -0.17, 0.07, -0.21, 0.11, 0.15, 0.45, 0.0], "images_cell_moment_muB": [0, 0, 0, 0, 0, 0, 0, 0, 0], "its_dips_relaxed": [{"minimum_eV": -0.24, "height_A": -2.92, "nearest_neighbours_A": {"S": [2.58, 2.58, 2.58]}}]}, {"minimum_eV": 0.0, "height_A": -3.18, "nearest_neighbours_A": {"S": [2.54, 2.54, 2.59]}}], "crosses_this_far_from_the_axis_A": 0.0, "higher_paths_tops_eV": [0.88]}, "structures": {"about": "Cartesian positions in Å, from rev-vdW-DF2, of the guest and of 24 of the sheet's atoms about its way.", "cell": [[13.302, 0.0, 0.0], [-6.651, 11.52, 0.0], [0.0, 0.0, 17.0]], "empty": ["S 1.64 -0.95 1.35", "S 1.39 -0.86 -0.76", "Ta -1.85 3.03 -0.14", "S -0.05 1.65 0.78", "S 0.00 1.89 -1.33", "S -1.63 4.79 1.53", "S -1.68 4.91 -1.66", "Ta 1.71 -3.12 0.14", "Ta 3.54 0.04 0.10", "Ta 1.81 3.04 -0.10", "S 3.31 1.97 1.58", "S 3.36 1.88 -1.58", "S -4.95 -0.94 1.52", "S -5.04 -0.95 -1.57", "S -3.30 -3.82 -1.52", "Ta -3.27 -0.07 -0.10", "S -1.78 -1.04 1.64", "S -1.80 -1.02 -1.65", "Ta -4.97 2.97 -0.03", "S -3.28 1.90 1.48", "S -3.36 1.91 -1.67", "Ta -1.69 -2.81 0.10", "S -0.03 -3.86 1.66", "S 0.01 -3.79 -1.48"], "landing_from_above": ["Ca -1.60 0.92 3.26", "S 1.25 -0.72 0.55", "S 1.68 -0.97 -1.50", "Ta -1.50 2.91 0.11", "S 0.09 2.23 1.88", "S 0.01 1.95 -1.46", "S -1.70 4.89 1.60", "S -1.67 4.77 -1.49", "Ta 1.69 -3.07 -0.16", "Ta 3.50 0.07 -0.16", "Ta 1.60 2.92 0.03", "S 3.31 1.87 1.51", "S 3.31 1.98 -1.62", "S -5.08 -0.97 1.60", "S -4.97 -0.94 -1.49", "S -3.31 -3.86 -1.55", "Ta -3.27 -0.15 0.11", "S -1.89 -1.19 1.88", "S -1.68 -0.98 -1.46", "Ta -5.03 2.90 0.02", "S -3.33 1.92 1.61", "S -3.24 1.87 -1.38", "Ta -1.73 -2.84 0.03", "S 0.04 -3.80 1.51", "S -0.06 -3.85 -1.62"], "deepest_minimum": ["Ca 0.00 0.00 -0.02", "S 1.84 -1.06 1.65", "S 1.85 -1.07 -1.66", "Ta -1.59 2.95 0.00", "S 0.00 2.12 1.64", "S 0.00 2.14 -1.65", "S -1.69 4.85 1.58", "S -1.69 4.85 -1.57", "Ta 1.76 -2.86 0.00", "Ta 3.35 -0.10 0.00", "Ta 1.62 2.96 0.00", "S 3.30 1.90 1.52", "S 3.30 1.90 -1.52", "S -5.04 -0.96 1.58", "S -5.04 -0.96 -1.57", "S -3.35 -3.89 -1.58", "Ta -3.35 -0.09 0.00", "S -1.84 -1.06 1.64", "S -1.85 -1.07 -1.65", "Ta -5.04 2.91 0.00", "S -3.31 1.91 1.51", "S -3.31 1.91 -1.51", "Ta -1.75 -2.88 0.00", "S 0.00 -3.80 1.52", "S 0.00 -3.81 -1.52"], "top_of_the_path": ["Ca -1.60 0.87 3.22", "S 1.53 -0.81 1.13", "S 1.64 -1.00 -1.44", "Ta -1.50 2.91 0.11", "S 0.06 2.30 1.94", "S 0.01 1.88 -1.39", "S -1.71 4.90 1.59", "S -1.67 4.76 -1.51", "Ta 1.67 -2.98 -0.18", "Ta 3.43 0.05 0.00", "Ta 1.58 2.91 0.08", "S 3.33 1.93 1.59", "S 3.28 1.93 -1.52", "S -5.04 -0.97 1.55", "S -5.00 -0.93 -1.54", "S -3.34 -3.89 -1.61", "Ta -3.26 -0.15 0.03", "S -1.84 -1.17 1.74", "S -1.71 -1.00 -1.59", "Ta -5.04 2.90 0.00", "S -3.33 1.91 1.58", "S -3.26 1.90 -1.41", "Ta -1.73 -2.84 -0.07", "S 0.01 -3.80 1.45", "S -0.04 -3.88 -1.66"]}, "run_times": ["relaxation with rev-vdW-DF2 in our DFT code (3 atoms): 9 s on 8 vCPUs (AMD EPYC).", "starting structures, relaxed by the learned potential PET-MAD-S 1.6 (47 atoms): 48 s on 4 vCPUs (AMD EPYC).", "rev-vdW-DF2 relaxations in our DFT code, with searches for lower electronic states, 29 runs (47 to 48 atoms): 83 to 522 s each on 16 vCPUs (AMD EPYC, Intel Xeon).", "a search for resting places and paths, by the learned potential PET-MAD-S 1.6 (48 atoms): 978 s on 8 vCPUs (AMD EPYC).", "rev-vdW-DF2 climbing elastic band in our DFT code, with a search for lower electronic states at its top, 4 runs (48 atoms): 197 to 920 s each on 16 vCPUs (AMD EPYC, Intel Xeon).", "single points in our DFT code, with searches for lower electronic states, by rev-vdW-DF2, r²SCAN+rVV10, RPBE, 5 runs (1 to 48 atoms): 41 to 1,604 s each on 16 vCPUs (AMD EPYC, Intel Xeon).", "single points in our DFT code, with searches for lower electronic states, by rev-vdW-DF2 (47 atoms): 1,438 s on 16 vCPUs (Intel Xeon).", "rev-vdW-DF2 relaxation of the solid metal in our DFT code (1 atoms): 17 s on 8 vCPUs (AMD EPYC)."]}